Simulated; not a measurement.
{"formula": "Tl2SnAs2S6", "space_group": "P-3", "property": "refractive index and optical absorption", "method": {"name": "r²SCAN+rVV10 by independent particles, moved to HSE06's gap, without excitons, local fields, phonons or spin–orbit coupling", "program": "dft", "known_error": "In our tests on 54 crystals with direct gaps over 1.2 eV, it missed the refractive index measured below the gap by 3% on average, while Abbe numbers were about a quarter too high, and absorption near the edge was often only half the measured."}, "notes": ["Local fields, which are strong in a molecule or a molecular ion, would lower the index most along its bonds, and can halve the birefringence. If p, d or f levels of Tl form a band edge, spin–orbit coupling mixes them, which can brighten a weak or forbidden transition, though not one that parity forbids, and can shrink the spread between polarisations.", "The onsets share the error of HSE06's gap. In our tests on 150 semiconductors to which it gave 1 to 4 eV, HSE06 missed the measured gap by 0.3 eV on average, and was up to about 1 eV too narrow in ionic ones.", "The remaining notes are on the crystal's structure and ground state.", "The gap in r²SCAN+rVV10 is typically 20 to 30% too narrow, by our tests."], "caution": "Some of these results are doubtful; see the notes after them.", "structure": {"cell": {"a": 6.685, "c": 7.156}, "sites": [["Tl", "2d", "1/3", "2/3", 0.3831], ["Sn", "1a", 0, 0, 0], ["As", "2d", "1/3", "2/3", 0.9253], ["S", "6g", 0.1203, 0.3346, 0.7679]], "relaxed_in": "r²SCAN+rVV10", "starting_structure": "a measured one from the Crystallography Open Database"}, "values": {"refractive_index_at_long_wavelengths": 2.77, "electronic_permittivity": 7.69, "refractive_index_at_589_nm": 3.26, "refractive_index_at_589_nm_by_polarisation": {"across c": 3.33, "along c": 3.1}, "birefringence_at_long_wavelengths": 0.153, "birefringence_at_589_nm": 0.228, "abbe_number": null, "onset_of_direct_absorption_at_1_per_μm_eV": 1.93, "onset_above_band_gap_eV": 0.25, "onset_of_direct_absorption_at_10_per_μm_eV": 2.38, "direct_absorption_at_589_nm_per_μm": 3.6, "efficiency_of_an_ideal_solar_cell_0.5_μm_thick_by_direct_absorption_percent": 21.2}, "measured": ["The measured optical gap is 1.68 eV, at an unstated temperature, by diffuse reflectance, taken here to be of the form with space group P-3 (Iyer, thesis, 2004).", "A measured optical gap includes the effect of vibrations, which usually narrow it, by as much as 1 eV in the widest gaps. The exciton's binding lowers it too, and only some calculations include that. It can lie above a calculated one where the gap is indirect or forbidden, or where it is read from a Tauc plot, which depends on the kind of transition that is assumed."], "ground_state": {"method": "r²SCAN+rVV10", "program": "dft", "energy_above_hull_meV_per_atom": 0, "magnetic_order": "none"}, "notes_on_the_results": {"notes": ["Every transition is moved up by 0.48 eV, which makes the least direct gap 1.80 eV, as in HSE06. The band gap in HSE06 is 1.67 eV, and without phonons nothing is absorbed between the two.", "The transition across r²SCAN+rVV10's least direct gap, at A, is forbidden or nearly so: its Kane energy 2|p|²/m is under 0.01 eV. The first transition at that point whose mean Kane energy is 1 eV or more lies 0.98 eV higher.", "Some polarisation reaches 1 per μm at 1.90 eV, and at 1.99 eV all of them do, a spread of 0.09 eV. By axis, it is first reached at 1.90 eV across c and 1.99 eV along c.", "Up to 9 eV, the mean ε₂, smoothed, has peaks of 4.2 at 2.9 eV, 9.4 at 4.3 eV and 11 at 6.0 eV.", "Light of 589 nm lies above the direct gap, so the index there is the real part of a complex one, which we haven't tested and which can change fast with the wavelength. The mean index rises by 0.0672 from 656 to 486 nm, for an Abbe number of 33.6, which doesn't count, since the crystal absorbs at or near those wavelengths.", "Sunlight (AM1.5G) offers 23.3 mA/cm² above the band gap of 1.67 eV, of which a film 500 nm thick on a mirror, with no reflection at its front, absorbs 16.8. With only the radiative loss of a perfect absorber with that gap, a film's efficiency would be 21.2%."]}, "run_times": {"this_property": ["HSE06 single point with band energies (11 atoms, 4×4×4 k-mesh, bands at 2 k-points): 1.8 min on 16 vCPUs (AMD EPYC).", "r²SCAN+rVV10 single point with independent-particle optics, 2 runs (11 atoms, 72 k-points): 23 s (1 k-point for the optics, 17 empty bands) and 4.3 min (51 empty bands) on 4 vCPUs (Intel Xeon).", "Together these used 48 vCPU-minutes."]}}